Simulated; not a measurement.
{"formula": "PbTe", "space_group": "P6_3/mmc", "property": "phonon spectrum", "method": {"name": "harmonic phonons by finite displacements in r²SCAN+rVV10", "program": "Our DFT code for the forces and phonopy 4.13 for the interpolation, with our own scripts for the force constants and sums", "known_error": "In our tests of r²SCAN, 11 of 136 crystals with a measured structure had an imaginary mode, and in 7 crystals whose lowest mode was at 20i to 73i cm⁻¹, VASP's lay within 9 cm⁻¹ of it."}, "notes": ["The force constants are from frozen waves at 8 distinct wavevectors, on a superlattice that is at least 15 Å across.", "The LO–TO splitting is from Born charges and ε∞ found by perturbation theory in our DFT code with r²SCAN.", "The optical frequencies at Γ are without the shift of the longitudinal modes.", "The zone's boundary is listed only where a wave doubles the cell.", "The dispersion's lines are in the reciprocal axes of the conventional cell, and run from Γ up to the wave that doubles the primitive cell. A point with * is interpolated, which is least sure for the lowest branches, and can make a real mode imaginary. At ζ = 0 the longitudinal modes have their shift for that direction.", "A negative frequency is an imaginary one.", "The vibrations are calculated without spin–orbit coupling, which can shift them with such heavy atoms.", "The remaining notes are on the crystal's structure and ground state.", "Without spin–orbit coupling, the gap in r²SCAN+rVV10 of a compound of Pb, Bi or Po can be far wider than the real one, as it is in PbTe and Bi₂Te₃.", "With spin–orbit coupling a gap in r²SCAN+rVV10 is usually too narrow, so it needn't be nearer the real one than the gap without."], "caution": "Some of these results are doubtful; see the notes after them.", "structure": {"cell": {"a": 4.503, "c": 7.903}, "sites": [["Pb", "2a", 0, 0, 0], ["Te", "2c", "1/3", "2/3", 0.25]], "relaxed_in": "r²SCAN+rVV10", "starting_structure": "a calculated one from the Materials Project"}, "values": {"has_imaginary_modes": null, "highest_frequency_cm-1": 123, "optical_frequencies_at_gamma_cm-1": [-4, 40, 40, 69, 69, 92, 92, 102, 110], "highest_longitudinal_frequency_at_gamma_cm-1": 121, "frequencies_at_zone_boundary_cm-1": {"M": [23, 24, 33, 48, 50, 51, 67, 71, 91, 91, 100, 104], "A": [34, 34, 34, 34, 63, 63, 82, 82, 82, 82, 123, 123], "L": [39, 39, 46, 46, 59, 59, 83, 83, 92, 92, 98, 98]}, "dispersion_cm-1": {"(ζ, 0, 0)": {"ζ = 0": [-4, 0, 0, 0, 40, 40, 69, 92, 92, 102, 110, 115], "ζ = 1/8*": [14, 15, 27, 40, 42, 44, 72, 84, 92, 102, 107, 115], "ζ = 1/4*": [20, 24, 42, 46, 51, 69, 71, 76, 90, 94, 98, 114], "ζ = 3/8*": [22, 26, 46, 49, 54, 55, 71, 72, 86, 90, 98, 110], "ζ = 1/2": [23, 24, 33, 48, 50, 51, 67, 71, 91, 91, 100, 104]}, "(ζ, ζ, 0)": {"ζ = 0": [-4, 0, 0, 0, 40, 40, 69, 92, 92, 102, 110, 115], "ζ = 1/6": [26, 27, 42, 47, 55, 66, 75, 79, 91, 91, 95, 111], "ζ = 1/4*": [32, 41, 43, 50, 52, 65, 73, 74, 87, 87, 95, 104], "ζ = 1/3": [36, 46, 46, 46, 61, 61, 67, 80, 80, 93, 93, 100], "ζ = 1/2": [23, 24, 33, 48, 50, 51, 67, 71, 91, 91, 100, 104]}, "(0, 0, ζ)": {"ζ = 0": [0, 0, 0, 40, 40, 69, 69, 92, 92, 102, 110, 121], "ζ = 1/8*": [11, 11, 17, 40, 40, 70, 70, 91, 91, 97, 114, 122], "ζ = 1/4*": [21, 21, 33, 39, 39, 73, 73, 87, 90, 90, 119, 123], "ζ = 3/8*": [29, 29, 37, 37, 49, 76, 77, 77, 87, 87, 122, 123], "ζ = 1/2": [34, 34, 34, 34, 63, 63, 82, 82, 82, 82, 123, 123]}}, "density_of_states": {"bin_width_cm-1": 10, "percent_of_modes": [0, 1, 6, 12, 16, 7, 12, 11, 12, 13, 6, 3, 0], "percent_imaginary": "<0.1"}, "mean_frequency_cm-1": null, "zero_point_energy_meV_per_atom": null, "vibrational_entropy_J_per_K_mol_atoms": null, "isochoric_heat_capacity_J_per_K_mol_atoms": null}, "measured": ["Measured on PbTe (Fm-3m): highest zone-centre phonon 31.7 cm⁻¹ (a transverse optical mode, at 300 K).", "Measured on PbTe (rock salt, Fm-3m): highest zone-centre phonon 18 cm⁻¹ (5 K, optical spectroscopy).", "Measured on PbTe (Fm-3m): highest zone-centre phonon 31.69 cm⁻¹ (300 K, zone-centre TO phonon).", "Measured on PbTe (NaCl type, Fm-3m): zone-centre LO phonon 114 cm⁻¹ (300 K).", "Measured on PbTe (phase not stated): zone-centre LO phonon 13.6 meV (4.2 K, tunnel diode conductance)."], "ground_state": {"method": "r²SCAN+rVV10", "program": "our DFT code", "energy_above_hull_meV_per_atom": 44, "magnetic_order": "none"}, "notes_on_the_results": {"notes": ["It isn't settled whether any mode is imaginary. The lowest calculated mode is 4i cm⁻¹ at Γ. That mode's stiffness is within the calculation's noise of zero. It has 62% of its kinetic energy on Te and 38% on Pb, and moves the atoms mostly along c. Te moves furthest.", "The sums over the modes don't count as values, since they need every mode to be real, which is in doubt. With every imaginary mode taken as a real one of the same size, the sums over the zone give a mean frequency of 66 cm⁻¹, a zero-point energy of 12.3 meV per atom, and at 298 K an entropy of 55.6 and a heat capacity of 24.7 J/(K·mol of atoms).", "The remaining notes are on the crystal's structure and ground state.", "The crystal lies 44 meV per atom above another structure of this formula, a measured one (COD 9011358) in space group Fm-3m."]}, "run_times": {"this_property": ["Our DFT code, r²SCAN+rVV10 single point (4 atoms, 648 k-points): 10 s on 4 vCPUs (AMD EPYC).", "Our DFT code, r²SCAN+rVV10 single point, 17 runs: from 10 s (4 atoms, 648 k-points) to 3.3 min (24 atoms, 108 k-points) on 16 vCPUs, summing to 13 min.", "Our DFT code, r²SCAN DFPT permittivity and Born charges with their ground state (4 atoms, 320 k-points, further k-points of its own for the field's response): 45 s on 4 vCPUs (AMD EPYC).", "phonopy, phonon spectrum and thermal properties from given force constants (4 atoms): 2 s on 4 vCPUs (AMD EPYC).", "phonopy, phonon density of states from given force constants (4 atoms): 2 s on 4 vCPUs (AMD EPYC).", "phonopy, phonon dispersion from given force constants (4 atoms): 2 s on 4 vCPUs (AMD EPYC).", "Together these used 3.6 vCPU-hours."]}}